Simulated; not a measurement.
{"formula": "Ni2Ta9S6", "space_group": "P-62m", "property": "phonon-limited electrical resistivity", "method": {"name": "An attempt at harmonic phonons and their coupling to the electrons by linear response in r²SCAN, without spin–orbit coupling, and then at the Boltzmann equation, whose result our own script scales to the converged plasma energy", "program": "dft"}, "notes": ["The DFT code relaxed the crystal again in r²SCAN, where its volume is the same. Linear response gave its harmonic phonons and their coupling to the electrons, on a mesh that stands for a supercell 14 Å wide. The electrons' smearing of 0.4 eV, with which the phonons were calculated, can hide a weak charge-density wave. For the sums over the Fermi surface, the phonons and their coupling were interpolated onto a much denser mesh.", "Spin–orbit coupling is left out, which may matter with Ta."], "caution": "Some of these results are doubtful; see the notes after them.", "values": {"resistivity_300K_microohm_cm": null}, "structure": {"cell": {"a": 10.145, "c": 3.387}, "sites": [["Ni", "2c", "1/3", "2/3", 0], ["Ta", "3f", 0.4538, 0, 0], ["Ta", "6k", 0.199, 0.737, 0.5], ["S", "3f", 0.7037, 0, 0], ["S", "3g", 0.2712, 0, 0.5]], "relaxed_in": "r²SCAN", "starting_structure": "a calculated one from the Materials Project"}, "ground_state": {"method": "r²SCAN", "program": "dft", "energy_above_hull_meV_per_atom": 0, "magnetic_order": "none"}, "notes_on_the_results": {"notes": ["No value is given. It is a semimetal or a poor metal, with a plasma energy of 1.4 eV in r²SCAN, whose few carriers depend too much on the functional and the mesh.", "The run's numbers follow all the same. They may be far off.", "By the Boltzmann equation, phonons give a perfect crystal 243 μΩ cm at 300 K, as the inverse of its mean conductivity. It is 790 in the plane of a and b, and 102 along c.", "Carriers, in r²SCAN: a plasma energy of 1.43 eV, 0.37 states per eV per atom at the Fermi level, and a root mean square speed of 0.20 × 10⁶ m/s. The plasma energy is a root mean square over directions. It is 0.751 in the plane of a and b, and 2.24 along c.", "Scattering: λ = 0.46, and λ_tr = 0.49 with each collision counted by how much it turns the current. Half of λ_tr comes from phonons under 14.1 meV. The lifetime, by Drude's formula, is 9.84 fs.", "In μΩ cm, the resistivity is 1207 λ_tr over the square of the plasma energy in eV, times 0.96 for how fully 300 K excites the phonons, and times 0.88 for the rest: the current favours the states that scatter least, and the bands change within kT of the Fermi level. With only the temperature and the phonons' excitation changed, as in Ziman's formula, it rises by 0.363% per K at 300 K, and falls to 39.7 μΩ cm at 77 K, where that formula errs high. Half of the resistivity at 77 K comes from phonons under 12.7 meV.", "The mean free path, weighted by the current, is 2.40 nm. That is so short that a real crystal's resistivity would begin to saturate, below this value. A square wire 8 nm wide along c, the best of three directions at right angles, would have 110 μΩ cm, if its walls scatter every electron diffusely. Wires in other directions may differ: in our two tests on cubic metals, they gave up to 7% more in NiAl, and about twice as much in ReO₃.", "By Drude's formula, the resistivity is scaled from the plasma energy on the Fermi surface's mesh to the converged one. The mean free path isn't scaled, and its change with the mesh isn't given. With an eighth of the points on the mesh for the Fermi surface, the resistivity comes out 2% lower, and changes by up to 2% along single directions, and the wire's differs by 2%. The density of states on the mesh for the Fermi surface is 5% above the converged one, so λ is probably about as much too high. The figure that is given for the states at the Fermi level is the converged one, and not the mesh's. The phonons' own mesh wasn't refined."], "on_the_method": {"known_error": "In our tests it gave 0.35 to 1.6 times the measured resistivities of 37 compounds, and typically 0.85 times. Those runs had passed the checks that this one failed."}}, "run_times": {"this_property": ["r²SCAN single point, 2 runs (17 atoms): 21 s (63 k-points) and 60 s (375 k-points) on 4 vCPUs (Intel Xeon).", "r²SCAN relaxation (17 atoms, 176 k-points, 2 steps): 18 s on 16 vCPUs (Intel Xeon).", "r²SCAN DFPT electron–phonon coupling with its ground state, Boltzmann resistivity and Eliashberg equations (17 atoms, 128 k-points, 16-point q-mesh, 3,456-point fine k- and q-mesh): 47 min on 60 vCPUs (Intel Xeon).", "Together these used 47 vCPU-hours."]}}